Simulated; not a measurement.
{"formula": "Li2ZnSiO4", "space_group": "Pmn2_1", "property": "lattice thermal conductivity", "of": {"temperature_K": 300}, "method": {"name": "the phonons' Boltzmann equation with three-phonon, four-phonon and isotope scattering, and wave-like tunnelling between branches, on forces from r²SCAN", "program": "The DFT code, phono3py 4.13 and FourPhonon 1.3, with our own scripts for the force constants", "known_error": "In our test of r²SCAN near 300 K on 44 crystals that are bonded in three dimensions, it lay typically 13% above single crystals' measured values and 50% above polycrystals', and one in ten was off by a factor of 2."}, "notes": ["The conductivity is a mean over directions, for the perfect lattice as it is at 0 K, whether or not that survives to this temperature.", "The force constants were fitted to the forces in 86 randomly displaced supercells, with Born charges found by perturbation theory with r²SCAN.", "The strongest bonds set the cubic forces' share, which says little of a loosely held atom.", "The carriers' medians are weighted by the heat that each mode carries, and that of the free path needn't be the product of the other two. These medians follow whichever modes still carry the heat, so more scattering can raise them.", "Branches are counted from the lowest at each wavevector.", "The phonons' mesh has 441 wavevectors, and a listed mode's share of the heat is that of all its equivalent wavevectors together. The modes nearest Γ also stand for the longer waves that the mesh misses, so their shares, and those of the lowest frequencies, depend on the mesh.", "Tunnelling between branches is in the conductivity, and is left out of the shares of the heat and of the medians.", "The crystal is taken as perfectly ordered, and any mixing of its elements on one kind of site, as in a solid solution, would usually lower the conductivity, and greatly if their masses differ widely.", "An element's sites are numbered in the order in which the structure lists them.", "Wavevectors q are in the reciprocal axes of the conventional cell.", "The remaining notes are on the crystal's structure and ground state.", "The gap in r²SCAN is typically 20 to 30% too narrow, by our tests."], "structure": {"cell": {"a": 6.073, "b": 5.366, "c": 4.938}, "sites": [["Li", "4b", 0.2485, 0.1672, 0], ["Zn", "2a", 0, 0.3391, 0.4978], ["Si", "2a", 0, 0.6723, 0.9934], ["O", "2a", 0, 0.3826, 0.0996], ["O", "2a", 0, 0.6738, 0.6625], ["O", "4b", 0.22, 0.8187, 0.1031]], "relaxed_in": "r²SCAN", "starting_structure": "a calculated one from the Materials Cloud three-dimensional crystals database, as copied in the data set Massive Atomic Diversity"}, "values": {"conductivity_W_per_m_K": 15, "conductivity_by_axis_W_per_m_K": {"a": 19, "b": 11, "c": 17}, "isotopically_pure_conductivity_W_per_m_K": 16, "conductivity_in_100_nm_grains_W_per_m_K": 7.6, "conductivity_by_axis_within_one_100_nm_grain_W_per_m_K": {"a": 10, "b": 4.8, "c": 7.8}, "frequency_below_which_heat_is_carried_in_100_nm_grains_cm-1": {"50%": 91, "90%": 239}, "percent_of_heat_by_the_lowest_three_branches_in_100_nm_grains": 71, "lattice_thermal_diffusivity_mm2_per_s": 5.5, "isochoric_heat_capacity_MJ_per_m3_K": 2.79, "heat_carriers": {"median_free_path_nm": 110, "median_speed_km_per_s": 3.4, "median_lifetime_ps": 26, "percent_of_heat_capacity_that_carries_half_the_heat": 0.64}, "frequency_below_which_heat_is_carried_cm-1": {"50%": 70, "90%": 156}, "percent_of_heat_by_frequency_cm-1": {"0 to 50": 28, "50 to 75": 28, "75 to 100": 20, "100 to 125": 10, "125 to 150": 3, "150 to 175": 3, "175 to 200": 1, "200 to 225": 2, "225 to 250": 1, "over 250": 4}, "percent_of_heat_by_branch": {"1": 36, "2": 31, "3": 18, "4": 2, "5": 3, "6": 2, "7 to 48": 8}, "modes_that_carry_the_most_heat": [{"branch": 1, "at": "q = (0, 0, 1/9)", "equivalent_wavevectors": 2, "frequency_cm-1": 26, "speed_km_per_s": 3.4, "lifetime_ps": 310, "percent_of_heat": 4.6}, {"branch": 3, "at": "q = (1/7, 0, 0)", "equivalent_wavevectors": 2, "frequency_cm-1": 61, "speed_km_per_s": 7.6, "lifetime_ps": 44, "percent_of_heat": 3.4}, {"branch": 2, "at": "q = (1/7, 1/7, 1/9)", "equivalent_wavevectors": 8, "frequency_cm-1": 54, "speed_km_per_s": 3.8, "lifetime_ps": 52, "percent_of_heat": 3.3}, {"branch": 1, "at": "q = (1/7, 0, 1/9)", "equivalent_wavevectors": 4, "frequency_cm-1": 39, "speed_km_per_s": 3.8, "lifetime_ps": 85, "percent_of_heat": 2.8}, {"branch": 2, "at": "q = (0, 1/7, 0)", "equivalent_wavevectors": 2, "frequency_cm-1": 32, "speed_km_per_s": 3.5, "lifetime_ps": 130, "percent_of_heat": 2.6}, {"branch": 3, "at": "q = (1/7, 0, 1/9)", "equivalent_wavevectors": 4, "frequency_cm-1": 76, "speed_km_per_s": 6.9, "lifetime_ps": 22, "percent_of_heat": 2.4}, {"branch": 2, "at": "q = (1/7, 0, 1/9)", "equivalent_wavevectors": 4, "frequency_cm-1": 47, "speed_km_per_s": 4.7, "lifetime_ps": 47, "percent_of_heat": 2.4}, {"branch": 1, "at": "q = (0, 1/7, 0)", "equivalent_wavevectors": 2, "frequency_cm-1": 31, "speed_km_per_s": 3.3, "lifetime_ps": 130, "percent_of_heat": 2.3}], "heat_capacity_weighted_anharmonic_linewidth_percent_of_frequency": 1.1, "cubic_forces_at_classical_thermal_displacements_percent_of_harmonic": 16, "four_phonon_percent_of_heat_carrying_phonons_scattering": 4, "tunnelling_percent_of_conductivity": 2}, "ground_state": {"method": "r²SCAN", "program": "dft", "energy_above_hull_meV_per_atom": 0, "magnetic_order": "none"}, "notes_on_the_results": {"notes": ["The conductivity would be 4% higher without four-phonon scattering, and unchanged in the relaxation-time approximation.", "Our own correction for the longest sound waves, which phono3py's mesh samples poorly, gives 17% of the conductivity.", "The grains' walls are taken to scatter every phonon. The conductivity in grains includes 0.28 W/(m K) of tunnelling, which was calculated again with the walls' scattering added to the modes' widths. The values by axis within one grain include tunnelling.", "By the fitted force constants, the lowest optical mode at Γ is 112 cm⁻¹, moving the atoms mostly along a, with 72% of its kinetic energy on Zn and 19% on O (19% on O3); and the lowest mode of the waves that double the cell, at q = (0, 1/2, 0), is 76 cm⁻¹, moving the atoms mostly along a, with 51% of its kinetic energy on Zn, 31% on O (19% on O3) and 15% on Si. A mode can be low because its atoms are heavy, so these shares needn't show which atom is held most loosely.", "A separate calculation of its harmonic spectrum, by frozen waves, found no imaginary mode at its own wavevectors."]}, "run_times": {"this_property": ["Drawing of randomly displaced supercells: 2 s on 4 vCPUs (AMD EPYC).", "r²SCAN single point, 60 runs: from 6 s (80 atoms, 4 k-points) to 14 s (80 atoms, 12 k-points) on 16 vCPUs, summing to 8.4 min.", "r²SCAN single point, 30 runs: from 7 s (64 atoms, 3 k-points) to 16 s (64 atoms, 6 k-points) on 4 vCPUs (AMD EPYC), summing to 5.7 min.", "r²SCAN DFPT permittivity and Born charges with their ground state (16 atoms, 72 k-points, further k-points of its own for the field's response): 10 s on 16 vCPUs (AMD EPYC).", "phono3py and FourPhonon, phonon Boltzmann transport with three-phonon scattering and randomly sampled four-phonon processes, after a fit of force constants to given forces (16 atoms, 441 three-phonon q-points): 3.5 min on 16 vCPUs (AMD EPYC).", "Together these used 3.6 vCPU-hours."]}}